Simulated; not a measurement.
{"formula": "HgCd4Se5", "space_group": "R3m", "property": "a calculation that gave no result", "of": {"calculation": "a switching path"}, "method": {"name": "a switching path, for the crystal as relaxed in r²SCAN+rVV10", "program": "The DFT code for the ground state"}, "caution": "The crystal's structure or ground state is in some doubt; see the notes after the results.", "structure": {"cell": {"a": 4.322, "c": 52.879}, "sites": [["Hg", "3a", 0, 0, 0], ["Cd", "3a", 0, 0, 0.1997], ["Cd", "3a", 0, 0, 0.4], ["Cd", "3a", 0, 0, 0.5995], ["Cd", "3a", 0, 0, 0.7999], ["Se", "3a", 0, 0, 0.0503], ["Se", "3a", 0, 0, 0.2497], ["Se", "3a", 0, 0, 0.45], ["Se", "3a", 0, 0, 0.6494], ["Se", "3a", 0, 0, 0.8499]], "relaxed_in": "r²SCAN+rVV10", "starting_structure": "a calculated one from the Alexandria database"}, "ground_state": {"method": "r²SCAN+rVV10", "program": "dft", "energy_above_hull_meV_per_atom": 7, "magnetic_order": "none"}, "notes_on_the_results": {"notes": ["The polarisation would be the change from a reference, a non-polar structure halfway to the reversed crystal, and each one that DFT was given couldn't be relaxed, or changed too far as it relaxed. The search found only far references, which take a large shear, or a shift of over 1.2 Å for some atom or 0.56 Å as a root mean square. A real crystal may well not switch by so long a route. Of three far references that were found, DFT was given only the nearest two.", "The remaining notes are on the crystal's structure and ground state.", "In r²SCAN+rVV10, a gap as narrow as this crystal's is often half the real one, or less."]}, "run_times": {"this_calculation": ["The learned potential PET-OMat, screening of polarisation-switching paths (10 atoms, 3 paths): 18 s on 4 vCPUs (Intel Xeon).", "r²SCAN+rVV10 relaxation, 4 runs (10 atoms): from 21 s (405 k-points, 3 steps) to 29 s (84 k-points, 8 steps) on 16 vCPUs (AMD EPYC), summing to 97 s.", "r²SCAN+rVV10 relaxation, unconverged (10 atoms, 84 k-points, 30 steps): 63 s on 16 vCPUs (AMD EPYC).", "r²SCAN+rVV10 single point (10 atoms, 162 k-points): 16 s on 16 vCPUs (AMD EPYC).", "Together these used 48 vCPU-minutes."]}}